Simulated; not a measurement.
{"formula": "C3H8MgN2O6", "space_group": "P2_12_12_1", "property": "orbital make-up of the electronic states", "method": {"name": "r²SCAN+rVV10, with Löwdin's projections of the states", "program": "our DFT code", "known_error": "In our tests on 61 crystals, our DFT code and VASP agreed within 0.05 eV on a centre and 1 point on a share nine times in ten, but another choice of orbitals often changes a share by 10 to 60% of itself, and typically moves a centre by 0.1 eV, or by 0.3 for an early metal's d and 0.7 for a metal's p."}, "notes": ["Our DFT code projects the states on free atoms' orbitals, made orthogonal by Löwdin's method, and our own script averages over energy, so counts and shares are approximate.", "A shell's centre is the mean energy of the middle 80% of its filled states, over all its element's atoms, and its marks are the means around their 10% and 90% points. Its count includes its share of the bonds, so a formally empty shell has one too.", "What a shell has below the lowest energy that is counted, as in the 2s bands of N, O and F, is left out, so its count can be short.", "Energies are from the valence-band top, and states are counted down to −12 eV. A shell may have gaps between its marks, so its centre is a mean and needn't be a level. Weight in a distant band can pull a mark far out, and the centre too.", "The shares of the highest filled and the lowest empty state are means over any states that are degenerate with them. Those within 0.3 eV can differ, since a flatter band nearby can outweigh that state.", "The rest of the states lies in shells that aren't named, such as most elements' outer s, or in no orbital, as between the atoms. Most metals' empty p shells aren't projected on, so their neighbours' counts and shares take in part of that weight.", "The remaining notes are on the crystal's structure and ground state.", "The gap in r²SCAN+rVV10 is typically 20 to 30% too narrow, by our tests."], "values": {"filled_shells": {"N 2p": {"electrons_per_atom": 3.8, "centre_eV": -5.86, "lower_mark_eV": -8.5, "upper_mark_eV": -0.9}, "H 1s": {"electrons_per_atom": 0.6, "centre_eV": -5.86, "lower_mark_eV": -8.8, "upper_mark_eV": -0.4}, "C 2p": {"electrons_per_atom": 1.9, "centre_eV": -5.52, "lower_mark_eV": -8.5, "upper_mark_eV": -3.8}, "O 2p": {"electrons_per_atom": 4.8, "centre_eV": -2.68, "lower_mark_eV": -6.8, "upper_mark_eV": -0.3}}, "shares_within_0.3_eV_of_the_valence_band_top_percent": {"O 2p": 81, "H 1s": 11, "N 2p": 3, "C 2p": 2, "the rest": 3}, "shares_within_0.3_eV_of_the_conduction_band_bottom_percent": {"C 2p": 52, "O 2p": 31, "H 1s": 3, "N 2p": 1, "the rest": 13}, "shares_of_the_highest_filled_state_percent": {"O 2p": 76, "H 1s": 12, "N 2p": 6, "C 2p": 2, "the rest": 4}, "shares_of_the_lowest_empty_state_percent": {"C 2p": 51, "O 2p": 30, "H 1s": 3, "N 2p": 1, "the rest": 15}}, "structure": {"cell": {"a": 7.323, "b": 7.858, "c": 13.702}, "sites": [["N", "4a", 0.1765, 0.2152, 0.0391], ["N", "4a", 0.2411, 0.682, 0.4634], ["H", "4a", -0.0081, 0.4873, 0.7839], ["H", "4a", 0.02, 0.3291, 0.4825], ["H", "4a", 0.0336, 0.9293, 0.3109], ["H", "4a", 0.0992, 0.6886, 0.4613], ["H", "4a", 0.2312, 0.0959, 0.0357], ["H", "4a", 0.2181, 0.4419, 0.9793], ["H", "4a", 0.2044, 0.2818, 0.8965], ["H", "4a", 0.2225, 0.266, 0.103], ["Mg", "4a", 0.2379, 0.2815, 0.6643], ["C", "4a", 0.0055, 0.6955, 0.9973], ["C", "4a", 0.0058, 0.9832, 0.2376], ["C", "4a", 0.0088, 0.0578, 0.7855], ["O", "4a", 0.0757, 0.4959, 0.6433], ["O", "4a", 0.081, 0.1326, 0.5727], ["O", "4a", 0.0936, 0.9247, 0.1669], ["O", "4a", 0.0952, 0.1968, 0.787], ["O", "4a", 0.1114, 0.5989, 0.2685], ["O", "4a", 0.1219, 0.6153, 0.0472]], "relaxed_in": "r²SCAN+rVV10", "starting_structure": "a measured one from the Crystallography Open Database"}, "ground_state": {"method": "r²SCAN+rVV10", "program": "our DFT code", "energy_above_hull_meV_per_atom": 172, "magnetic_order": "none"}, "run_times": {"this_property": ["Our DFT code, r²SCAN+rVV10 single point with density of states (80 atoms, 48 k-points, 224-point k-mesh for the density of states): 4.8 min on 16 vCPUs (AMD EPYC)."]}}